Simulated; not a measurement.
{"formula": "Ti4ZnBi", "space_group": "Cmmm", "property": "Bader charges", "method": {"name": "r²SCAN, with Bader's analysis of the density", "program": "our DFT code", "known_error": "In our tests on over 100 crystals, our DFT code's and VASP's mean charges of an element differed by 0.01 e in the median, and by about 0.3 e at most, in perchlorates, where our DFT code's match a calculation with all the electrons."}, "notes": ["A Bader charge is not an oxidation state: in a salt it's usually smaller, and in an alloy it also counts how the atoms share the space.", "Our own script averages the atoms' charges, and gives any maximum of the density on a bond between two like atoms of a non-metal or metalloid to those atoms.", "Electrons between the atoms, as in an electride, count as an atom's unless the density has a maximum there.", "The values leave out spin–orbit coupling."], "caution": "The crystal's structure or ground state is in some doubt; see the notes after the results.", "values": {"mean_charges_e": {"Ti": 0.55, "Zn": -0.92, "Bi": -1.29}, "mean_basin_volumes_Å3": {"Ti": 14.7, "Zn": 20.0, "Bi": 28.3}}, "structure": {"cell": {"a": 4.838, "b": 9.448, "c": 4.695}, "sites": [["Ti", "4i", 0, 0.324, 0], ["Ti", "4j", 0, 0.1692, 0.5], ["Zn", "2a", 0, 0, 0], ["Bi", "2c", 0.5, 0, 0.5]], "relaxed_in": "r²SCAN", "starting_structure": "a calculated one from the Alexandria database"}, "ground_state": {"method": "r²SCAN", "program": "our DFT code", "energy_above_hull_meV_per_atom": 75, "magnetic_order": "antiferromagnetic"}, "notes_on_the_results": {"notes": ["The remaining notes are on the crystal's structure and ground state.", "Only some starts reach its moments, and DFT often gives such a metal moments that the real one lacks, so this one's may not be real."]}, "run_times": {"this_property": ["Our DFT code, r²SCAN single point with Bader charges (6 atoms, 900 k-points, spin-polarised): 49 s on 16 vCPUs (AMD EPYC)."]}}